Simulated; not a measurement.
{"material": "amorphous Zn₇₀Zr₂₂In₈ oxide", "nominal_atomic_percent": {"In": 3.54, "O": 55.75, "Zn": 30.97, "Zr": 9.73}, "how_its_cells_were_made": "The learned potential PET-MAD-S 1.6 cooled 6 melts of about 102 atoms (starting temperature 3300 to 4000 K) at 73 to 89 K/ps, with its pressure corrected to DFT's, to 45% of their starting temperature, and then to 300 K in a few ps. VASP, in r²SCAN+rVV10 without spin, then relaxed each glass's atoms and volume at 0 K. Springs kept the hot anions from pairing. So fast a quench leaves more disorder than a real glass has, and the composition may really crystallise or unmix.", "cell": "Number 6 of 6. One cell's values scatter about the glass's.", "atoms_in_the_cell": {"In": 4, "O": 55, "Zn": 31, "Zr": 9}, "structure": {"method": "A learned potential's quench, last relaxed in r²SCAN+rVV10 by our DFT code.", "cubic_cell_side_angstrom": 10.791, "positions_angstrom": {"In": [[8.14, 0.89, 4.25], [0.16, 6.3, 8.68], [4.1, 2.49, 1.81], [0.65, 3.99, 1.73]], "O": [[9.47, 5.61, 5.33], [8.03, 9.97, 8.66], [0.74, 1.96, 9.29], [3.89, 4.25, 5.51], [10.54, 5.67, 2.54], [2.81, 6.33, 2.94], [5.86, 0.94, 8.33], [2.4, 10.48, 8.97], [5.1, 4.1, 2.76], [10.63, 10.37, 6.85], [5.17, 9.71, 5.57], [9.11, 8.54, 5.01], [10.52, 2.19, 1.7], [3.97, 1.11, 6.28], [9.96, 7.84, 7.74], [1.44, 10.51, 1.31], [5.12, 8.54, 8.87], [6.21, 4.13, 9.99], [2.26, 9.24, 5.75], [1.84, 7.71, 8.4], [7.06, 10.19, 3.19], [8.6, 1.9, 9.84], [1.55, 5.75, 6.21], [2.56, 3.59, 0.9], [8.75, 2.94, 4.53], [6.26, 1.91, 4.6], [1.34, 0.44, 4.38], [9.38, 8.32, 1.46], [1.36, 4.6, 8.8], [9.56, 2.32, 7.16], [5.03, 6.5, 0.52], [9.63, 4.31, 0.17], [2.75, 8.45, 0.42], [0.15, 6.75, 10.73], [3.63, 2.85, 8.59], [7.87, 0.1, 6.22], [7.05, 7.5, 6.66], [10.57, 9.7, 10.04], [7.4, 2.02, 2.1], [4.27, 5.49, 7.9], [9.79, 10.57, 3.6], [3.87, 9.38, 3.2], [4.19, 7.16, 5.63], [6.85, 9.61, 0.28], [9.27, 4.86, 8.21], [4.64, 0.71, 0.98], [3.43, 1.75, 3.66], [7.08, 3.02, 7.36], [1.63, 2.66, 6.47], [7.8, 5.06, 2.2], [6.87, 4.84, 5.24], [6.74, 7.34, 3.38], [1.45, 4.07, 3.76], [0.86, 7.82, 4.17], [7.83, 6.72, 10.4]], "Zn": [[3.43, 4.75, 3.72], [6.25, 7.81, 10.47], [5.76, 8.89, 3.88], [0.5, 1.39, 7.35], [7.87, 4.92, 9.58], [4.93, 5.5, 9.64], [2.18, 3.15, 9.89], [3.33, 10.09, 1.41], [10.13, 3.32, 9.26], [2.6, 7.39, 6.72], [8.76, 9.39, 10.53], [5.26, 8.28, 6.91], [5.94, 0.57, 6.25], [3.23, 8.73, 9.35], [4.6, 2.59, 5.1], [3.3, 6.91, 1.28], [2.99, 7.83, 4.13], [5.29, 5.57, 6.14], [5.59, 2.91, 8.67], [1.65, 2.37, 4.57], [7.8, 6.69, 4.9], [6.07, 10.21, 9.4], [8.8, 2.54, 0.86], [6.11, 6.01, 2.07], [6.46, 0.28, 1.59], [0.61, 9.28, 8.31], [1.01, 0.43, 10.36], [3.45, 0.96, 8.12], [0.71, 8.57, 0.58], [0.36, 0.65, 2.55], [8.55, 8.92, 3.06]], "Zr": [[8.07, 1.26, 8.08], [7.11, 3.61, 3.43], [0.44, 5.88, 4.45], [2.62, 4.26, 7.22], [8.58, 3.98, 6.36], [9.28, 6.3, 1.04], [3.36, 10.65, 4.79], [8.47, 8.85, 6.96], [0.21, 9.57, 5.01]]}}, "density": {"method": "The volume that VASP's r²SCAN+rVV10 gave after the learned potential's quench.", "known_error": "It was 4% from the measured density (root mean square) in 45 oxide glasses and dense films.", "g_per_cm3": 5.53}, "thermal_conductivity": {"method": "Calculated by the harmonic theory of Allen and Feldman, in r²SCAN+rVV10 without spin, by our plane-wave PAW DFT code. That relaxed the cell's atoms again at its volume, to 0.003 eV/Å, and found its force constants by perturbation theory, at 500 eV and Γ. They were interpolated to 4×4×4 wavevectors, with the long-ranged forces of the Born charges. A mode's diffusivity sums its couplings to the others by the heat flux, and we gave that sum's delta function a Gaussian's standard deviation of 0.94 meV, which is four spacings of the lower half of the modes. The modes have Bose–Einstein statistics, and the structure is frozen at every temperature. Anharmonicity, the long free paths of sound waves, any electrons' heat and a film's interfaces are left out.", "known_error": "It usually reads low, and it failed its check on films. For about 55 bulk oxide glasses at room temperature, it gave a median 0.8 of the measured value, and 0.65 to 1.1 for eight in ten. About a quarter of those were measured as diffusivities, which we multiplied by our own heat capacities. For 19 oxide and nitride films the median was 0.8 too, but that range was 0.5 to 1.6, and it predicted the changes between one laboratory's films no better than assuming none. In–Zn and In–Ga–Zn oxides read 0.45 to 0.75, and no oxide of Hf or Zr could be checked. Other temperatures are nearly unchecked, and the cold values can be much lower still, as Si₃N₄'s was at 100 K.", "at_300_k_w_per_m_k": 0.805, "along_x_y_and_z_at_300_k_w_per_m_k": [0.802, 0.875, 0.738], "by_temperature_w_per_m_k": {"100 K": 0.464, "150 K": 0.603, "200 K": 0.697, "250 K": 0.761, "300 K": 0.805, "400 K": 0.858, "500 K": 0.887, "600 K": 0.904}}, "dielectric_response": {"method": "Perturbation theory in r²SCAN+rVV10 by our DFT code, on a shifted 2×2×2 mesh, with the ions' part from the harmonic modes at Γ. One soft mode can dominate that part in a cell.", "known_error": "These weren't themselves checked against measurements. In 356 oxide cells both constants were a median 2% above those of a method in VASP, whose static constant erred by about 25% against measured oxides. That one was 1.6 to 1.8 times too high for five of nine films with much La or Zr, and only 0.4 to 0.6 of the four highest measured constants, those of Nb₂O₅, SrTa₂O₆, LaLuO₃ and a bismuth borate.", "electronic_dielectric_constant": 4.23, "static_dielectric_constant": 16.6, "mean_born_charges_e": {"In": 3.26, "O": -2.24, "Zn": 2.11, "Zr": 4.95}}, "run_times": ["r²SCAN+rVV10 relaxation, perturbation theory with a field and Allen–Feldman sums in our DFT code (99 atoms): 591 s on 16 vCPUs (AMD EPYC)."]}